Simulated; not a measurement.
{"formula": "TbSF", "space_group": "P4/nmm", "property": "refractive index and optical absorption", "method": {"name": "r²SCAN by independent particles, moved to HSE06's gap, without excitons, local fields, phonons or spin–orbit coupling", "program": "our DFT code"}, "notes": ["The 4f electrons of Tb are held in the core, so every transition from or to them is missing, and the real crystal can absorb light below these onsets.", "The onsets share the error of HSE06's gap. In our tests on six semiconductors with 4f electrons in the core, HSE06's gap was narrower than the measured one, mostly an edge of absorption, by 0.35 eV on average and by up to 0.6.", "The remaining notes are on the crystal's structure and ground state.", "Tb is calculated as trivalent, with its 4f electrons held in the core, so their moment and levels are left out. Its PAW file is pslibrary's, regenerated with an added f projector that was set by agreement with VASP.", "The gap in r²SCAN is typically 20 to 30% too narrow, by our tests."], "caution": "The crystal's structure or ground state is in some doubt; see the notes after the results.", "structure": {"origin_choice": 2, "cell": {"a": 3.791, "c": 6.813}, "sites": [["Tb", "2c", 0.25, 0.25, 0.2265], ["S", "2c", 0.25, 0.25, 0.6459], ["F", "2a", 0.75, 0.25, 0]], "relaxed_in": "r²SCAN", "starting_structure": "a measured one from the Crystallography Open Database"}, "values": {"refractive_index_at_long_wavelengths": 2.32, "electronic_permittivity": 5.36, "refractive_index_at_589_nm": 2.42, "refractive_index_at_589_nm_by_polarisation": {"across c": 2.5, "along c": 2.26}, "birefringence_at_long_wavelengths": 0.186, "birefringence_at_589_nm": 0.244, "abbe_number": null, "onset_of_direct_absorption_at_1_per_μm_eV": 2.62, "onset_above_band_gap_eV": 0.45, "onset_of_direct_absorption_at_10_per_μm_eV": 4.1, "direct_absorption_at_589_nm_per_μm": 0, "efficiency_of_an_ideal_solar_cell_0.5_μm_thick_by_direct_absorption_percent": 9.8}, "ground_state": {"method": "r²SCAN", "program": "our DFT code", "energy_above_hull_meV_per_atom": 0, "magnetic_order_without_4f_moments": "none"}, "notes_on_the_results": {"notes": ["Every transition is moved up by 0.49 eV, which makes the least direct gap 2.17 eV, as in HSE06. That is also its band gap.", "The transition across r²SCAN's least direct gap, at Γ, is forbidden or nearly so: its Kane energy 2|p|²/m is under 0.01 eV. The first transition at that point whose mean Kane energy is 1 eV or more lies 1.69 eV higher.", "Direct absorption that is under 1 per μm, but can still matter in a thick piece, begins at the least direct gap of 2.17 eV.", "Some polarisation reaches 1 per μm at 2.55 eV, and at 3.73 eV all of them do, a spread of 1.18 eV. By axis, it is first reached at 2.55 eV across c and 3.73 eV along c.", "Up to 9 eV, the mean ε₂, smoothed, has a peak of 12 at 7.0 eV.", "The mean index rises by 0.1041 from 656 to 486 nm, for an Abbe number of 13.7, which doesn't count, since the crystal absorbs at or near those wavelengths.", "Sunlight (AM1.5G) offers 11.2 mA/cm² above the band gap of 2.17 eV, of which a film 500 nm thick on a mirror, with no reflection at its front, absorbs 5.8. With only the radiative loss of a perfect absorber with that gap, a film's efficiency would be 9.8%.", "The remaining notes are on the crystal's structure and ground state.", "Learned potentials relaxed some other structures of this formula and put them higher, and DFT didn't calculate them, so one may still be lower."], "on_the_method": {"known_error": "We have no test with 4f electrons held in the core, and in our tests on 54 other crystals with direct gaps over 1.2 eV, it missed the refractive index measured below the gap by 3% on average."}}, "run_times": {"this_property": ["Our DFT code, HSE06 single point with band energies (6 atoms, 108 k-points, bands at 1 k-point): 20 s on 16 vCPUs (AMD EPYC).", "Our DFT code, r²SCAN single point with independent-particle optics, 2 runs (6 atoms, 192 k-points): 6 s (1 k-point for the optics, 20 empty bands) and 63 s (31 empty bands) on 4 vCPUs (AMD EPYC).", "Together these used 9.9 vCPU-minutes."]}}